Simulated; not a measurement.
{"formula": "PdPt15Zn4", "space_group": "P4/mmm", "property": "electric field gradients and quadrupole couplings", "method": {"name": "r²SCAN", "program": "dft", "known_error": "In our tests on 74 crystals, 83 quadrupole couplings of various elements lay typically 10% from the measured ones, and within 25% four times in five, though small ones can be far off."}, "notes": ["Spin–orbit coupling is left out, which can move the gradients at and beside Pt. In our tests it moved some heavy elements' by next to nothing, and Bi's in Bi₂Se₃ by over half."], "caution": "Some of these results are doubtful; see the notes after them.", "values": {"sites": null}, "structure": {"cell": {"a": 3.9, "c": 19.518}, "sites": [["Pd", "1a", 0, 0, 0], ["Pt", "1c", 0.5, 0.5, 0], ["Pt", "2e", 0, 0.5, 0.5], ["Pt", "2h", 0.5, 0.5, 0.2011], ["Pt", "2h", 0.5, 0.5, 0.3999], ["Pt", "4i", 0, 0.5, 0.1025], ["Pt", "4i", 0, 0.5, 0.3005], ["Zn", "2g", 0, 0, 0.2013], ["Zn", "2g", 0, 0, 0.4007]], "relaxed_in": "r²SCAN", "starting_structure": "a calculated one from the Alexandria database"}, "ground_state": {"method": "r²SCAN", "program": "dft", "energy_above_hull_meV_per_atom": 0, "magnetic_order": "none"}, "notes_on_the_results": {"notes": ["The gradients are for atoms at rest. Vzz is the tensor's principal value of largest size, in 10²¹ V/m², and η its asymmetry. A site's number counts its element's sites in the structure's order. None is given as a value, since a gradient at Pt didn't settle.", "The gradient at Pt1 didn't settle, since its Vzz of about +0.24 changes by 0.53 on a coarser mesh of k-points.", "At Pt2, Vzz = −9.43 at right angles to c and η = 0.11. A coarser mesh of k-points changes it by 5%.", "At Pt3, Vzz = −9.60 along c and η = 0.", "At Pt4, Vzz = −10.8 along c and η = 0.", "At Pt5, Vzz = −3.93 at right angles to c and η = 0.82. A coarser mesh of k-points changes it by 6%.", "At Pt6, Vzz = −11.1 at right angles to c and η = 0.13.", "By Löwdin's projections, Pt3's d orbitals hold 9.04 electrons, and dxy + dx²−y² − (dxz + dyz)/2 − dz² is +0.12, with z along the axis of Vzz; Pt4's d orbitals hold 9.05 electrons, and dxy + dx²−y² − (dxz + dyz)/2 − dz² is +0.11, with z along the axis of Vzz; Pt6's d orbitals hold 9.05 electrons, and dxy + dx²−y² − (dxz + dyz)/2 − dz² is +0.12, with z along the axis of Vzz. These counts move charge from anions to cations, so they compare only between sites with like neighbours, and to about 0.03 electron. A positive imbalance makes Vzz more positive, but uneven p orbitals, which aren't counted, often outweigh it.", "Vzz at other sites: Pd −1.96, Zn1 −0.32, Zn2 −0.05. Vzz at Zn2 is unsure, since it changes much with the k-points.", "At another element's site that isn't called unsure, a coarser mesh of k-points may change the gradient by up to a quarter, or by 0.04 × 10²¹ V/m² where it is small."]}, "run_times": {"this_property": ["r²SCAN single point with electric field gradients, 2 runs (20 atoms, 800 eV cutoff): 29 s (324 k-points) and 57 s (676 k-points) on 16 vCPUs (AMD EPYC).", "r²SCAN single point (20 atoms, 864 k-points): 1.8 min on 16 vCPUs (Intel Xeon).", "Together these used 52 vCPU-minutes."]}}